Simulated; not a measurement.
{"material": "amorphous SiO₂/largely crystalline HfO₂ with an oxide layer of 75% Te and 25% La", "family": "dipole layers between amorphous silica and largely crystalline hafnia", "design": {"dopant": "Te", "codopant": "La", "share": 25}, "added_cations_1e14_per_cm2": {"La": 1.81, "Te": 5.44}, "method": "Learned potentials made this structure. NEP89 quenched the two films, and PET-MAD relaxed them, and then, with every mass set to 25 u, melted the middle of the stack at 5000 K, held it at 3200 K for 4.5 ps, cooled it to 1400 K in 9 ps and then to 100 K, and relaxed it. r²SCAN at 500 eV (PAW, Γ point, dipole correction) then relaxed it for up to 12 steps, towards 0.12 eV/Å. Atoms tagged 0 stayed where the potentials put them, and those tagged 2 moved as one body. The undoped stacks' and crystalline oxides' values were calculated beforehand in the DFT code, with the same PAW files. A threshold shift is the vacuum step of a blank, which is the same stack with a layer of HfO₂, less this stack's.", "check_against_measurements": "This method missed its check: for six elements, differences between mean shifts were 0.32 V off, where 0.25 was allowed and predicting no change gives 0.44. That supports a large change's direction, and not its size. The other quantities are unchecked. No measured shift was compared for Te.", "limits": "There is no silicon channel, gate metal or fixed charge, and the layer was put at the interface by hand. The potentials have no explicit long-range electrostatics. PET-MAD's energies favour large dipoles more than r²SCAN's do, so it probably exaggerates differences between layers. The slab's free faces can set its gap. The melt's height is fixed by an assumed volume for each oxide, which the added thickness mostly repeats.", "note": "This is one small glass. Its step scatters from glass to glass by 0.6 to 1.2 V, depending on the layer, so only the mean of many is a prediction. A state's shares are as the DFT code divides it among the atoms, and another division would give other shares.", "zero_of_the_shifts": "The blank only adds HfO₂ to HfO₂, which should shift nothing, yet its vacuum step lies 0.26 ± 0.05 V from that of the stack with no layer, for an unknown cause. So the zero of these shifts is unsure by about that much, and those from the blank were mostly more negative than the measured ones.", "threshold_shift_of_all_cells_V": {"mean": -0.716, "standard_error": 0.081, "cells": 128, "mean_from_the_stack_with_no_layer": -0.451}, "r2SCAN": {"vacuum_step_hafnia_less_silica_eV": 0.497, "slab_gap_eV": 2.839, "highest_filled_state_shares": {"Si": 0.0, "O": 0.77, "Hf": 0.05, "Te": 0.18, "La": 0.0}, "lowest_empty_state_shares": {"Si": 0.03, "O": 0.47, "Hf": 0.02, "Te": 0.47, "La": 0.01}, "threshold_shift_V": -2.124, "largest_force_left_eV_per_angstrom": 0.089, "dopants": {"La": {"effective_coordination_number": 5.53, "oxygen_bond_angstrom": 2.438, "share_of_its_oxygens_on_Si": 0.09, "share_of_its_oxygens_on_Hf": 0.73}, "Te": {"effective_coordination_number": 3.26, "oxygen_bond_angstrom": 1.918, "share_of_its_oxygens_on_Si": 0.14, "share_of_its_oxygens_on_Hf": 0.76}}, "Si_O_Si_bridges": 46, "oxygens_on_one_Si": 4, "O_O_bonds": 0}, "structure_from_the_learned_potentials": {"cell_angstrom": [10.5, 10.5, 30.0], "elements": "Si Si O O Si O O Si O Si Si Si O O O O Si Si O O O O Si O O O O O Si O Si O O O O O Si O Si O Si O O O O O O O O O Si O Si Si Si Si O Si O O O O O Si Si O O O O O O Si O O O O O O Hf O O O O O Hf O O Hf O Hf O O Hf O O O Hf Hf O Hf Hf O O Hf O O O O Hf Hf O Hf Hf Hf O O O O Hf O O O O O O O Hf O Hf Hf O O Hf O O O O Hf Hf Hf O Hf O O O O O O O Te Te O O Te O O O Te O O O O Te La Te O La", "tags": "10011110111001011101001010100101101010011100011111101000111000010011101011221221211222222111112112122221121222212121111222111111212221212121112211111111111111111111111", "positions_angstrom": [[6.815, 6.834, 12.959], [10.06, 7.42, 6.35], [2.42, 7.739, 7.489], [3.786, 7.897, 9.77], [10.008, 1.229, 12.833], [0.538, 3.475, 9.484], [6.002, 6.416, 9.458], [6.4, 3.985, 6.897], [6.587, 10.49, 13.482], [3.368, 3.614, 11.577], [7.048, 1.247, 12.539], [7.18, 6.887, 6.044], [9.618, 8.591, 7.402], [4.058, 3.897, 10.106], [2.889, 2.609, 8.413], [0.683, 9.506, 9.877], [0.47, 3.776, 11.076], [7.222, 5.278, 9.47], [6.654, 5.325, 5.954], [10.012, 5.004, 11.547], [2.307, 5.9, 5.693], [6.117, 7.909, 5.313], [5.349, 7.693, 10.267], [0.992, 3.598, 6.887], [5.809, 9.252, 10.077], [8.722, 7.001, 5.484], [0.024, 7.658, 11.431], [6.251, 1.048, 8.461], [8.091, 9.01, 7.767], [6.712, 5.218, 13.234], [3.432, 8.661, 8.339], [2.366, 0.933, 10.407], [6.199, 2.607, 12.706], [0.709, 1.144, 8.334], [6.805, 4.332, 10.758], [4.889, 4.062, 7.466], [9.381, 6.47, 11.23], [2.571, 5.163, 8.167], [4.986, 8.916, 5.938], [9.869, 10.259, 12.099], [1.583, 0.158, 9.231], [8.482, 1.638, 13.15], [0.806, 8.001, 5.446], [0.138, 6.085, 7.111], [6.625, 2.439, 6.316], [7.599, 1.688, 16.741], [7.068, 0.893, 10.971], [8.276, 6.999, 12.281], [0.075, 2.389, 11.829], [8.584, 6.144, 9.818], [2.853, 0.579, 11.892], [2.778, 10.134, 8.332], [0.461, 9.24, 11.457], [1.266, 2.675, 8.222], [3.678, 4.028, 8.533], [6.469, 0.862, 6.836], [5.66, 7.357, 11.861], [6.067, 4.142, 12.21], [6.876, 2.726, 19.5], [7.447, 4.266, 8.096], [7.717, 10.283, 6.78], [4.834, 8.659, 7.545], [3.55, 8.438, 5.252], [6.746, 0.01, 9.676], [1.484, 5.181, 6.941], [7.299, 7.582, 7.53], [1.917, 4.3, 11.594], [8.072, 9.673, 9.23], [1.83, 9.788, 12.267], [5.354, 0.035, 5.911], [3.113, 2.156, 12.341], [2.321, 7.546, 5.874], [5.762, 7.041, 17.588], [1.868, 3.296, 18.64], [3.657, 4.438, 24.697], [6.103, 7.932, 24.745], [7.776, 4.571, 21.039], [6.422, 6.18, 22.933], [7.539, 0.932, 23.213], [4.771, 8.181, 20.647], [3.702, 6.177, 22.736], [2.355, 7.892, 21.014], [4.453, 0.042, 15.243], [8.956, 9.68, 22.736], [7.54, 4.431, 23.219], [8.91, 7.932, 24.694], [3.656, 0.933, 24.688], [2.291, 7.929, 23.214], [6.098, 0.928, 24.738], [0.17, 4.608, 17.66], [2.312, 0.983, 21.076], [10.388, 4.072, 21.012], [6.342, 7.885, 19.495], [7.577, 9.539, 19.015], [8.904, 0.934, 24.689], [4.477, 4.419, 12.427], [1.098, 7.989, 19.305], [10.204, 6.18, 24.322], [5.622, 5.93, 20.158], [2.291, 4.431, 23.219], [4.956, 9.678, 24.316], [6.421, 2.682, 22.93], [1.176, 9.681, 22.935], [6.736, 4.647, 19.003], [3.527, 8.258, 16.316], [6.102, 4.427, 24.748], [0.44, 5.994, 19.145], [8.95, 2.685, 22.736], [4.953, 6.178, 24.324], [2.288, 0.932, 23.217], [3.701, 2.688, 22.738], [9.39, 5.852, 20.534], [7.542, 7.93, 23.218], [1.437, 2.808, 20.497], [1.172, 6.179, 22.927], [6.7, 7.586, 14.362], [2.551, 1.77, 16.065], [4.18, 1.392, 18.081], [8.728, 2.732, 20.537], [8.908, 4.438, 24.694], [3.704, 9.678, 22.732], [1.171, 2.68, 22.927], [9.051, 4.088, 18.779], [7.593, 8.022, 21.112], [2.611, 4.515, 21.056], [8.086, 0.839, 21.071], [8.93, 9.484, 20.602], [9.408, 8.968, 16.099], [10.203, 9.679, 24.324], [3.727, 6.203, 20.652], [0.853, 7.928, 24.744], [0.847, 0.932, 24.746], [4.953, 2.68, 24.323], [5.096, 9.542, 18.227], [0.851, 4.428, 24.745], [7.943, 6.474, 18.973], [3.66, 7.931, 24.687], [3.579, 9.842, 20.59], [10.202, 2.681, 24.321], [3.396, 10.211, 17.085], [7.092, 4.631, 16.901], [3.534, 3.213, 17.379], [6.427, 9.679, 22.925], [8.95, 6.182, 22.736], [10.29, 9.544, 19.056], [4.291, 10.443, 12.27], [0.387, 1.17, 14.181], [5.067, 3.015, 15.92], [1.357, 10.092, 16.444], [6.045, 0.714, 18.814], [5.003, 9.484, 13.834], [4.738, 4.438, 18.319], [10.437, 2.76, 16.42], [0.696, 8.473, 15.723], [10.152, 7.761, 20.783], [2.524, 9.558, 18.864], [1.014, 7.491, 17.25], [4.0, 6.567, 17.06], [10.299, 1.77, 19.677], [5.216, 0.505, 20.491], [2.056, 4.35, 16.341], [3.112, 6.756, 18.728], [6.925, 3.126, 15.732], [8.001, 6.923, 16.438], [1.322, 2.838, 15.111], [9.763, 5.63, 16.267], [9.729, 0.68, 17.497]]}, "structure_after_r2SCAN": {"cell_angstrom": [10.5, 10.5, 30.0], "elements": "Si Si O O Si O O Si O Si Si Si O O O O Si Si O O O O Si O O O O O Si O Si O O O O O Si O Si O Si O O O O O O O O O Si O Si Si Si Si O Si O O O O O Si Si O O O O O O Si O O O O O O Hf O O O O O Hf O O Hf O Hf O O Hf O O O Hf Hf O Hf Hf O O Hf O O O O Hf Hf O Hf Hf Hf O O O O Hf O O O O O O O Hf O Hf Hf O O Hf O O O O Hf Hf Hf O Hf O O O O O O O Te Te O O Te O O O Te O O O O Te La Te O La", "tags": "10011110111001011101001010100101101010011100011111101000111000010011101011221221211222222111112112122221121222212121111222111111212221212121112211111111111111111111111", "positions_angstrom": [[6.757, 6.873, 12.93], [10.06, 7.42, 6.35], [2.42, 7.739, 7.489], [3.762, 7.892, 9.757], [9.949, 1.328, 12.781], [0.526, 3.521, 9.433], [5.973, 6.426, 9.421], [6.4, 3.985, 6.897], [6.57, 10.531, 13.436], [3.329, 3.656, 11.566], [6.999, 1.3, 12.512], [7.18, 6.887, 6.044], [9.618, 8.591, 7.402], [4.057, 3.896, 10.098], [2.889, 2.609, 8.413], [0.671, 9.532, 9.883], [0.436, 3.834, 11.025], [7.205, 5.303, 9.461], [6.654, 5.325, 5.954], [9.987, 5.065, 11.5], [2.307, 5.9, 5.693], [6.117, 7.909, 5.313], [5.321, 7.695, 10.256], [0.992, 3.598, 6.887], [5.786, 9.252, 10.057], [8.722, 7.001, 5.484], [-0.042, 7.729, 11.432], [6.251, 1.048, 8.461], [8.091, 9.01, 7.767], [6.664, 5.259, 13.199], [3.432, 8.661, 8.339], [2.377, 0.944, 10.397], [6.108, 2.639, 12.639], [0.709, 1.144, 8.334], [6.781, 4.366, 10.74], [4.889, 4.062, 7.466], [9.339, 6.526, 11.21], [2.571, 5.163, 8.167], [4.986, 8.916, 5.938], [9.798, 10.344, 12.059], [1.587, 0.166, 9.238], [8.425, 1.756, 13.084], [0.806, 8.001, 5.446], [0.138, 6.085, 7.111], [6.625, 2.439, 6.316], [7.608, 2.005, 16.598], [7.037, 0.915, 10.948], [8.211, 7.035, 12.236], [0.01, 2.442, 11.722], [8.557, 6.191, 9.783], [2.807, 0.627, 11.91], [2.778, 10.134, 8.332], [0.399, 9.31, 11.465], [1.266, 2.675, 8.222], [3.678, 4.028, 8.533], [6.469, 0.862, 6.836], [5.598, 7.355, 11.834], [6.011, 4.187, 12.182], [6.781, 3.054, 19.283], [7.447, 4.266, 8.096], [7.717, 10.283, 6.78], [4.834, 8.659, 7.545], [3.55, 8.438, 5.252], [6.732, 0.007, 9.678], [1.484, 5.181, 6.941], [7.299, 7.582, 7.53], [1.888, 4.355, 11.523], [8.061, 9.669, 9.229], [1.754, 9.869, 12.283], [5.354, 0.035, 5.911], [3.047, 2.213, 12.327], [2.321, 7.546, 5.874], [5.667, 7.393, 17.387], [1.78, 3.681, 18.443], [3.535, 4.796, 24.491], [5.98, 8.291, 24.538], [7.663, 4.921, 20.82], [6.3, 6.539, 22.726], [7.417, 1.291, 23.006], [4.66, 8.508, 20.514], [3.579, 6.536, 22.53], [2.237, 8.248, 20.805], [4.522, 0.316, 15.199], [8.834, 10.038, 22.529], [7.418, 4.79, 23.012], [8.788, 8.291, 24.487], [3.534, 1.292, 24.481], [2.168, 8.288, 23.008], [5.975, 1.286, 24.531], [0.092, 4.896, 17.525], [2.22, 1.332, 20.864], [10.285, 4.422, 20.808], [6.189, 8.238, 19.319], [7.431, 9.914, 18.825], [8.782, 1.293, 24.483], [4.424, 4.487, 12.407], [0.975, 8.321, 19.118], [10.082, 6.539, 24.115], [5.487, 6.274, 19.939], [2.169, 4.79, 23.012], [4.833, 10.037, 24.11], [6.299, 3.041, 22.724], [1.054, 10.04, 22.728], [6.633, 4.985, 18.822], [3.438, 8.589, 16.137], [5.979, 4.786, 24.542], [0.323, 6.336, 18.96], [8.827, 3.044, 22.53], [4.831, 6.537, 24.118], [2.165, 1.291, 23.011], [3.578, 3.047, 22.532], [9.284, 6.209, 20.369], [7.42, 8.288, 23.012], [1.349, 3.164, 20.311], [1.05, 6.538, 22.721], [6.639, 7.664, 14.302], [2.513, 2.034, 15.877], [3.973, 1.703, 18.012], [8.639, 3.075, 20.335], [8.786, 4.796, 24.488], [3.582, 10.036, 22.526], [1.048, 3.039, 22.721], [8.945, 4.436, 18.572], [7.477, 8.379, 20.901], [2.497, 4.868, 20.842], [7.994, 1.192, 20.851], [8.805, 9.832, 20.409], [9.351, 9.251, 15.832], [10.081, 10.038, 24.117], [3.606, 6.56, 20.468], [0.73, 8.287, 24.538], [0.724, 1.291, 24.54], [4.83, 3.039, 24.117], [4.926, 9.854, 18.177], [0.729, 4.787, 24.538], [7.826, 6.822, 18.794], [3.538, 8.29, 24.48], [3.48, 10.194, 20.392], [10.08, 3.04, 24.115], [3.266, 10.536, 16.958], [7.012, 4.938, 16.722], [3.467, 3.504, 17.212], [6.304, 10.038, 22.718], [8.828, 6.541, 22.53], [10.146, 9.857, 18.845], [4.232, 10.48, 12.287], [0.338, 1.329, 14.104], [5.064, 3.196, 15.837], [1.284, 10.364, 16.249], [5.933, 1.045, 18.669], [4.962, 9.615, 13.893], [4.638, 4.8, 18.071], [10.408, 3.053, 16.248], [0.638, 8.763, 15.51], [10.043, 8.114, 20.6], [2.366, 9.899, 18.692], [0.893, 7.805, 17.05], [3.923, 6.886, 16.868], [10.214, 2.132, 19.458], [5.162, 0.841, 20.353], [2.045, 4.605, 16.071], [3.026, 7.108, 18.516], [6.895, 3.41, 15.602], [8.007, 7.213, 16.353], [1.28, 3.112, 14.952], [9.725, 5.88, 16.078], [9.664, 0.97, 17.268]]}, "run_times": ["melt and quench of 2 cells with the learned potential PET-MAD, 64 runs (167 atoms): 2,096 to 5,328 s each on 4 vCPUs (AMD EPYC, Intel Xeon).", "r²SCAN relaxation, 128 runs (167 atoms): 142 to 1,165 s each on 16 vCPUs (AMD EPYC, Intel Xeon).", "HSE06 single point, 4 runs (167 atoms): 651 to 1,505 s each on 16 vCPUs (AMD EPYC, Intel Xeon)."]}